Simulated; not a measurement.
{"material": "amorphous Ta₀.₅Y₀.₅O₁.₄₅N₀.₃₆ on 4H-SiC", "family": "amorphous insulators on GaN and silicon carbide", "design": {"channel": "4H-SiC", "host": "Ta", "guest": "Y", "share": 0.5, "nitrogen": 0.2}, "what": "one cell of amorphous Ta₀.₅Y₀.₅O₁.₄₅N₀.₃₆", "formula": "Ta17Y17N12O50", "method": "Quenched from the melt with the learned potential PET-MAD, which also gave the vibrations, and relaxed with its cell in r²SCAN (our DFT code). The gap with vibrations is from one snapshot, so its difference from the gap at rest is noisy. A gap is at Γ. It passes over one filled level for every 20 anions, and up to as many empty ones that are spread over fewer than ten atoms. The optical permittivity is from r²SCAN in VASP.", "check_against_measurements": {"summary": "Barriers for holes were compared with 18 photoemission values from three groups, mostly of simple oxides on GaN. A change of insulator within one group's values was 0.63 eV off, against 1.03 eV for predicting no change, but among the metal oxides alone it was hardly better than predicting no change. Barriers for electrons failed the same check (1.6 eV off, no better than no change), and oxynitrides, the interface's own dipole and the other properties are unchecked.", "properties": {"barrier for holes": {"bar": "missed, with an error in a change of 0.63 eV, where 0.5 was allowed and predicting no change gives 1.03", "least_change_taken_as_resolved": "0.65 eV"}}, "failed": {"barrier for electrons": "an error in a change of 1.63 eV, against a bar of 0.50 and 1.60 for predicting no change"}}, "known_limit": "Against 12 measured cases on GaN and SiC, ten of this method's conduction edges were within about 0.8 eV, as often high as low. MgO's was about 3 eV too low, and that of an oxide of Al and Ti 1.5 eV too high. So a change in the barrier for electrons between insulators was no better than predicting none.", "caveats": ["By our own rule, a cell is partly crystallised if its cations' strongest Bragg peak is over half a perfect crystal's. Glassy ones have 0.15 to 0.4 of it, and some lie between.", "The hybrid's gaps of these glasses can miss those of real films by about 2 eV either way. Silica's is 9.9 eV against a measured 8.9 (Afanas'ev and Stesmans, 2000), and MgO's barriers on GaN are 2.3 eV for holes and 0.1 for electrons, against a measured 1.2 and 2.8 (Supardan and colleagues, 2019)."], "quench_ps": 13.8, "partly_crystallised": false, "density_g_cm3": 6.896, "optical_permittivity_zz": 4.572, "gap_ev": {"r2scan": 3.482, "hse06": 4.34, "dielectric_dependent_pbe0": 4.841, "dielectric_dependent_pbe0_with_vibrations": 4.734}, "cations": {"Ta": {"anions_around": 5.588, "median_bond_angstrom": 1.968}, "Y": {"anions_around": 6.941, "median_bond_angstrom": 2.338}}, "largest_force_left_ev_angstrom": 0.043, "structure_from_learned_potential": {"lattice_angstrom": [[11.085, 0.0, 0.0], [0.0, 11.085, 0.0], [0.0, 0.0, 11.085]], "sites_fractional": [["Y", 0.5075, 0.9095, 0.5707], ["Ta", 0.1857, 0.2614, 0.4545], ["O", 0.1929, 0.6914, 0.2614], ["Ta", 0.188, 0.2258, 0.1227], ["O", 0.4694, 0.4929, 0.5117], ["N", 0.0196, 0.2835, 0.0956], ["O", 0.5976, 0.2687, 0.3319], ["Ta", 0.8203, 0.5059, 0.5197], ["O", 0.7924, 0.9521, 0.1882], ["Y", 0.4849, 0.6105, 0.9361], ["N", 0.8605, 0.7384, 0.352], ["O", 0.9543, 0.4086, 0.4447], ["Ta", 0.4142, 0.0218, 0.2512], ["O", 0.8199, 0.9794, 0.4247], ["O", 0.0239, 0.8335, 0.1939], ["O", 0.2182, 0.6283, 0.585], ["O", 0.0804, 0.6383, 0.0484], ["N", 0.7647, 0.4039, 0.644], ["O", 0.6955, 0.9101, 0.6569], ["O", 0.8734, 0.185, 0.3027], ["Ta", 0.0084, 0.6701, 0.2517], ["O", 0.9232, 0.8688, 0.6416], ["Y", 0.0695, 0.0054, 0.6237], ["O", 0.8328, 0.8082, 0.8586], ["Y", 0.9513, 0.2903, 0.6749], ["O", 0.6404, 0.7971, 0.4684], ["Y", 0.9594, 0.6991, 0.7381], ["O", 0.8448, 0.3317, 0.8846], ["O", 0.4123, 0.7486, 0.495], ["O", 0.0973, 0.4524, 0.8827], ["Ta", 0.1128, 0.5157, 0.5245], ["Y", 0.2397, 0.3185, 0.814], ["Y", 0.9466, 0.4613, 0.0199], ["Y", 0.2817, 0.5176, 0.2165], ["N", 0.6618, 0.0577, 0.8546], ["O", 0.5908, 0.1475, 0.5956], ["O", 0.2555, 0.3785, 0.0873], ["Y", 0.2205, 0.7933, 0.4432], ["O", 0.3314, 0.5074, 0.8379], ["N", 0.1204, 0.2201, 0.3], ["O", 0.0532, 0.6472, 0.4261], ["Ta", 0.7604, 0.6753, 0.9635], ["Ta", 0.7991, 0.8365, 0.5082], ["Y", 0.503, 0.3041, 0.4919], ["N", 0.6694, 0.5204, 0.9814], ["O", 0.3174, 0.6449, 0.0422], ["N", 0.6905, 0.2095, 0.099], ["Ta", 0.7644, 0.7886, 0.2175], ["O", 0.7034, 0.5085, 0.4004], ["O", 0.2284, 0.1775, 0.9577], ["O", 0.6153, 0.7643, 0.9738], ["O", 0.6065, 0.743, 0.2293], ["O", 0.3349, 0.1954, 0.471], ["Y", 0.9904, 0.0132, 0.2861], ["Y", 0.4041, 0.6015, 0.6555], ["O", 0.2538, 0.903, 0.6257], ["N", 0.425, 0.7648, 0.7865], ["O", 0.1119, 0.0416, 0.1005], ["O", 0.9874, 0.5193, 0.6428], ["O", 0.3394, 0.1637, 0.205], ["O", 0.2133, 0.4324, 0.4001], ["Ta", 0.8083, 0.975, 0.7818], ["Y", 0.5421, 0.6329, 0.3837], ["Y", 0.6946, 0.1032, 0.2803], ["Ta", 0.1936, 0.5891, 0.9236], ["O", 0.4738, 0.5125, 0.2343], ["O", 0.412, 0.272, 0.7221], ["N", 0.1604, 0.7114, 0.8101], ["O", 0.8487, 0.5706, 0.8465], ["O", 0.075, 0.2001, 0.7939], ["N", 0.8498, 0.6741, 0.1095], ["O", 0.5173, 0.9898, 0.1267], ["O", 0.8768, 0.0986, 0.6876], ["O", 0.5714, 0.5358, 0.7605], ["O", 0.2998, 0.9008, 0.2674], ["Ta", 0.2705, 0.8501, 0.7928], ["Ta", 0.7035, 0.4435, 0.8133], ["Ta", 0.757, 0.186, 0.9497], ["Y", 0.1994, 0.8301, 0.104], ["N", 0.888, 0.0658, 0.9344], ["O", 0.8158, 0.6644, 0.5882], ["O", 0.8302, 0.4108, 0.1869], ["O", 0.624, 0.2897, 0.8441], ["N", 0.1059, 0.9509, 0.8275], ["O", 0.0377, 0.4985, 0.2263], ["Ta", 0.0651, 0.079, 0.9253], ["Ta", 0.5348, 0.1588, 0.7481], ["O", 0.4404, 0.0172, 0.7593], ["Ta", 0.9616, 0.3228, 0.2562], ["O", 0.0886, 0.9369, 0.4372], ["Y", 0.6368, 0.3949, 0.1881], ["Y", 0.5103, 0.9253, 0.9331], ["O", 0.1665, 0.3681, 0.6162], ["O", 0.3147, 0.9046, 0.9583], ["O", 0.5157, 0.0171, 0.3857], ["O", 0.0615, 0.1803, 0.5395]]}, "structure_after_r2scan": {"lattice_angstrom": [[11.278, -0.334, 0.336], [-0.334, 10.788, -0.087], [0.336, -0.087, 11.016]], "sites_fractional": [["Y", 0.5308, 0.9053, 0.5545], ["Ta", 0.187, 0.2703, 0.4409], ["O", 0.1986, 0.7065, 0.2729], ["Ta", 0.1928, 0.232, 0.1079], ["O", 0.4628, 0.493, 0.5117], ["N", 0.0153, 0.2786, 0.0813], ["O", 0.5469, 0.2346, 0.2972], ["Ta", 0.804, 0.4906, 0.4989], ["O", 0.8277, 0.9554, 0.1787], ["Y", 0.4694, 0.5511, 0.9907], ["N", 0.8525, 0.6672, 0.3728], ["O", 0.9557, 0.4243, 0.466], ["Ta", 0.4253, 0.0724, 0.2671], ["O", 0.8316, 0.9058, 0.4041], ["O", 0.007, 0.8103, 0.2201], ["O", 0.2547, 0.6317, 0.5827], ["O", 0.0464, 0.6468, 0.9806], ["N", 0.7548, 0.3856, 0.6343], ["O", 0.7067, 0.9072, 0.6407], ["O", 0.8663, 0.1832, 0.3063], ["Ta", 0.0173, 0.6596, 0.3049], ["O", 0.92, 0.8533, 0.6514], ["Y", 0.0656, 0.0091, 0.6256], ["O", 0.8017, 0.8142, 0.8682], ["Y", 0.9513, 0.2907, 0.6684], ["O", 0.6372, 0.7295, 0.5201], ["Y", 0.9864, 0.7252, 0.7948], ["O", 0.847, 0.3358, 0.8619], ["O", 0.4223, 0.7641, 0.4582], ["O", 0.1116, 0.4358, 0.8856], ["Ta", 0.126, 0.5315, 0.5552], ["Y", 0.2409, 0.3134, 0.7945], ["Y", 0.9367, 0.4672, 0.0022], ["Y", 0.2703, 0.525, 0.2237], ["N", 0.6538, 0.053, 0.8416], ["O", 0.5682, 0.1241, 0.5955], ["O", 0.2665, 0.3901, 0.0749], ["Y", 0.2395, 0.819, 0.4463], ["O", 0.3427, 0.5075, 0.8376], ["N", 0.1187, 0.2425, 0.2861], ["O", 0.0695, 0.6711, 0.4664], ["Ta", 0.7288, 0.6721, 0.9726], ["Ta", 0.7989, 0.7901, 0.5344], ["Y", 0.5136, 0.3061, 0.4894], ["N", 0.6604, 0.496, 0.9924], ["O", 0.2918, 0.6461, 0.0497], ["N", 0.7058, 0.2131, 0.092], ["Ta", 0.8005, 0.7916, 0.2392], ["O", 0.6751, 0.4529, 0.3942], ["O", 0.2141, 0.1756, 0.9419], ["O", 0.5704, 0.7353, 0.99], ["O", 0.6398, 0.7805, 0.2644], ["O", 0.3332, 0.198, 0.4339], ["Y", 0.9926, 0.0222, 0.2995], ["Y", 0.4286, 0.6144, 0.6689], ["O", 0.2518, 0.9347, 0.6263], ["N", 0.4431, 0.8193, 0.7422], ["O", 0.101, 0.0361, 0.1018], ["O", 0.0231, 0.5429, 0.6905], ["O", 0.3319, 0.1762, 0.1725], ["O", 0.2113, 0.4471, 0.4049], ["Ta", 0.8006, 0.9709, 0.777], ["Y", 0.5373, 0.6313, 0.3739], ["Y", 0.695, 0.0802, 0.2485], ["Ta", 0.1987, 0.592, 0.9149], ["O", 0.4713, 0.5246, 0.2016], ["O", 0.4256, 0.2892, 0.6997], ["N", 0.2021, 0.7157, 0.797], ["O", 0.8334, 0.5781, 0.8503], ["O", 0.0764, 0.1798, 0.7738], ["N", 0.8212, 0.6766, 0.1044], ["O", 0.5195, 0.0152, 0.1353], ["O", 0.8774, 0.0959, 0.6748], ["O", 0.5846, 0.5517, 0.7713], ["O", 0.3022, 0.9431, 0.2763], ["Ta", 0.2913, 0.8746, 0.7853], ["Ta", 0.7068, 0.4519, 0.8003], ["Ta", 0.7517, 0.1902, 0.9331], ["Y", 0.1996, 0.8527, 0.1234], ["N", 0.8771, 0.0726, 0.9208], ["O", 0.8245, 0.63, 0.6052], ["O", 0.8399, 0.4224, 0.1883], ["O", 0.6185, 0.2916, 0.8477], ["N", 0.0797, 0.9308, 0.8357], ["O", 0.0527, 0.5064, 0.2246], ["Ta", 0.0511, 0.0736, 0.9234], ["Ta", 0.5245, 0.1665, 0.7528], ["O", 0.4067, 0.058, 0.8172], ["Ta", 0.9615, 0.3208, 0.2383], ["O", 0.0908, 0.9418, 0.437], ["Y", 0.6457, 0.3905, 0.1854], ["Y", 0.5084, 0.9217, 0.9478], ["O", 0.1642, 0.3634, 0.6136], ["O", 0.315, 0.8946, 0.9648], ["O", 0.5304, 0.0111, 0.3796], ["O", 0.0562, 0.1798, 0.5187]]}, "run_times": ["r²SCAN and HSE06 on the channel's crystal in our DFT code (8 atoms): 8 s on 16 vCPUs (Intel Xeon).", "melt, quench and vibrations of the glass with PET-MAD, 6 runs (96 atoms): 1,763 to 1,909 s each on 4 vCPUs (AMD EPYC).", "r²SCAN relaxation of the glass in our DFT code, 6 runs (96 atoms): 224 to 986 s each on 16 vCPUs (Intel Xeon).", "levels of the glass in our DFT code, once with HSE06 and twice with dielectric-dependent PBE0, 6 runs (96 atoms): 315 to 488 s each on 16 vCPUs (Intel Xeon).", "melt and quench of the insulator on the channel with PET-MAD, 10 runs (269 atoms): 802 to 1,471 s each on 16 vCPUs (AMD EPYC, Intel Xeon).", "r²SCAN relaxation of the stack in our DFT code, 10 runs (365 atoms): 210 to 545 s each on 16 vCPUs (Intel Xeon)."]}